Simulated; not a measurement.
{"formula": "Sc2GeAt2", "space_group": "R-3m", "property": "spin–orbit splittings at the band edges", "method": {"name": "r²SCAN with spin–orbit coupling", "program": "dft", "known_error": "In our tests on 11 semiconductors with no atom heavier than tellurium, r²SCAN's split-off energies were typically 5% under the measured ones (in Carrier and Wei, arXiv:cond-mat/0403409), while its gaps are usually too narrow, and its spin splittings have had only one test against measurement (Sakano et al., arXiv:1205.3005)."}, "notes": ["The bands, and so the gap, were made self-consistent with spin–orbit coupling, with no atom moved.", "The remaining notes are on the crystal's structure and ground state.", "Nearly all the compounds of At from which the hull is built are copies of like elements' compounds, so a missing competing phase is likelier than usual.", "Spin–orbit coupling, left out unless a result names it, is strong in At. In our r²SCAN tests it raised four astatides' formation energies by 0.2 eV per At atom, lowered KAtF₄'s by as much, and narrowed the astatides' gaps by up to 0.9 eV.", "With spin–orbit coupling a gap in r²SCAN+rVV10 is usually too narrow, so it needn't be nearer the real one than the gap without."], "caution": "The crystal's structure or ground state is in some doubt; see the notes after the results.", "structure": {"cell": {"a": 4.053, "c": 31.29}, "sites": [["Sc", "6c", 0, 0, 0.3789], ["Ge", "3a", 0, 0, 0], ["At", "6c", 0, 0, 0.2238]], "relaxed_in": "r²SCAN+rVV10", "starting_structure": "a guess, made by putting other elements into another crystal's structure, with its cell estimated from like compounds, by learned potentials and a fit to DFT's volumes"}, "values": {"r²SCAN_gap_without_the_coupling_eV": 0.15, "r²SCAN_gap_with_the_coupling_eV": 0.0}, "ground_state": {"method": "r²SCAN+rVV10", "program": "dft", "energy_above_hull_meV_per_atom": 0, "magnetic_order": "none"}, "notes_on_the_results": {"notes": ["With the coupling any gap is under 0.05 eV in this functional, so there are no band edges to tell of.", "The remaining notes are on the crystal's structure and ground state.", "In r²SCAN+rVV10, a gap as narrow as this crystal's is often half the real one, or less.", "Spin–orbit coupling takes the ground state's density of states at the Fermi level from 0.00 to 0.15 per eV per atom."]}, "run_times": {"this_property": ["r²SCAN single point, 2 runs (5 atoms): 7 s (100 k-points) and 18 s (338 k-points) on 4 vCPUs (Intel Xeon).", "r²SCAN single point with band energies, 2 runs (5 atoms, 169 k-points): 12 s (bands at 8 k-points) and 25 s (bands at 89 k-points) on 4 vCPUs (Intel Xeon).", "r²SCAN+SOC single point with band energies (5 atoms, 98 k-points, with a search for the band edges over many further k-points): 32 s on 16 vCPUs (AMD EPYC).", "Together these used 13 vCPU-minutes."]}}